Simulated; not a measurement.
{"material": "amorphous Ge₅₉Ba₂₂Al₁₃Ti₆ oxide", "family": "optical oxide films and glasses", "design": {"base": "Ge", "second": "Ti", "second_percent": 6, "third": "Al", "third_percent": 13, "fourth": "Ba", "fourth_percent": 22}, "nominal_atomic_percent": {"Al": 4.79, "Ba": 8.1, "Ge": 21.73, "O": 63.17, "Ti": 2.21}, "method": "One cell of this glass, which learned potentials quenched from the melt and DFT then relaxed. One cell's values scatter about the glass's. Springs kept the hot anions from pairing. So fast a quench leaves more disorder than a real glass has, and the composition may really crystallise or unmix. VASP then calculated the cells in r²SCAN+rVV10 at one k-point, without spin. A cell counts as relaxed if no force is over 0.15 eV/Å. A learned potential proposes how the ions follow a strain or a field, and directions in which it slides are pinned. That can leave one cell's modulus a fifth too high. The moduli are Voigt's averages, an upper bound. Neighbours are counted within 1.32 times the cation's usual distance to its three nearest anions, and their means are over the cations. The mean bond length averages each kind of bond's median. The formation energy is from the elements' crystals and molecules, whose runs had their own cutoff and k-meshes, with no correction. The electrons' responses are plain r²SCAN's. The spectrum is of independent electrons on a finer mesh, with the empty bands raised by HSE06's shift. Tauc's line is fitted where α is 30,000 to 200,000 per cm, and no gap is given where it ends well below the cells' lowest transitions. The index is at 633 nm, from ε∞ in a finite field, with that spectrum's dispersion.", "check_against_measurements": {"summary": "Against measurements on dense films and bulk glasses of oxides and oxynitrides, this method's mean error, and its root-mean-square error in a change, were: density 1% low and 5% (45 cases); Young's modulus 18% low and 21% (29 cases); index 1% high and 3% (34 cases); dielectric constant κ 3% low and 37% (76 cases); Tauc gap 13% low and 23% (31 cases, and 1 with no value). Over amorphous materials of all sorts, they were 1% high and 2% for 50 bond lengths, and 1% high and 13% for 53 coordination numbers. No formation energy or thermal conductivity was compared.", "properties": {"density": {"bar": "met", "least_change_taken_as_resolved": "12%"}, "Young's modulus": {"bar": "missed, with an error in a change of 21% (23% among films), against a bar of 11% and 64% for predicting no change", "least_change_taken_as_resolved": "26%"}, "refractive index": {"bar": "missed, with an error in a change of 4.1% among films, against a bar of 3.5% and 19% for predicting no change", "least_change_taken_as_resolved": "7%"}, "dielectric constant κ": {"bar": "missed, with an error in a change of 37% (45% among films), against a bar of 15% and 90% for predicting no change", "least_change_taken_as_resolved": "57%"}, "Tauc gap": {"bar": "missed, with an error in a change of 23%, against a bar of 9% and 39% for predicting no change", "least_change_taken_as_resolved": "26%"}, "mean bond length": {"bar": "missed, with an error in a change of 2.7% among films, against a bar of 2% and 22% for predicting no change", "least_change_taken_as_resolved": "4%"}, "mean coordination number": {"bar": "missed, with an error in a change of 13% (15% among films), against a bar of 10% and 69% for predicting no change", "least_change_taken_as_resolved": "17%"}}}, "atoms_in_the_cell": {"Al": 6, "Ba": 8, "Ge": 22, "O": 65, "Ti": 2}, "density_g_per_cm3": 4.007, "youngs_modulus_gpa": 50.258, "mean_coordination": 4.947, "mean_bond_length_angstrom": 2.121, "formation_energy_ev_per_atom": -2.334, "static_dielectric_constant": 7.983, "refractive_index": 1.697, "tauc_gap_ev": 4.622, "bulk_modulus_gpa": 44.522, "shear_modulus_gpa": 19.155, "electronic_dielectric_constant": 2.813, "hse06_gap_between_levels_at_gamma_ev": 4.164, "failures": [], "structure_from_the_learned_potential": {"cubic_cell_side_angstrom": 11.861, "positions_angstrom": {"Al": [[0.152, 4.827, 3.732], [0.994, 11.783, 2.656], [8.674, 0.943, 9.192], [3.818, 9.583, 6.771], [5.009, 2.958, 4.956], [8.071, 5.611, 6.12]], "Ba": [[1.964, 8.146, 9.107], [2.893, 2.338, 1.273], [10.697, 3.238, 7.212], [11.694, 8.51, 2.236], [2.995, 5.958, 5.561], [7.036, 2.945, 0.044], [7.945, 6.793, 0.006], [6.785, 11.792, 6.131]], "Ge": [[8.344, 10.687, 11.214], [11.207, 9.03, 6.715], [10.693, 2.172, 2.4], [1.856, 10.848, 11.548], [11.184, 11.744, 5.271], [6.189, 8.261, 5.699], [3.792, 3.184, 7.757], [8.597, 11.601, 2.415], [4.491, 5.751, 11.448], [11.543, 5.759, 11.309], [1.993, 4.62, 9.695], [6.013, 1.294, 2.745], [3.613, 8.45, 0.804], [9.015, 9.666, 4.587], [11.175, 6.386, 5.566], [2.418, 0.281, 7.496], [3.585, 8.782, 3.845], [6.886, 3.075, 7.45], [10.397, 2.788, 11.177], [6.882, 4.415, 3.27], [2.144, 5.672, 1.484], [3.257, 0.189, 4.86]], "O": [[4.868, 7.413, 0.183], [11.79, 10.996, 3.781], [7.02, 11.768, 3.236], [3.694, 3.305, 6.022], [8.362, 0.002, 0.734], [6.917, 6.895, 6.391], [4.183, 0.369, 6.384], [2.605, 0.294, 3.244], [9.666, 0.929, 3.103], [0.367, 4.923, 5.527], [0.279, 7.544, 6.54], [10.853, 9.199, 8.407], [9.19, 9.958, 2.848], [1.183, 10.659, 1.302], [10.072, 10.634, 10.759], [3.111, 5.978, 10.401], [0.76, 3.353, 9.004], [0.807, 4.956, 0.587], [3.021, 1.743, 8.411], [1.782, 0.541, 5.839], [11.768, 1.761, 10.994], [5.422, 3.227, 8.422], [10.763, 7.105, 0.124], [0.396, 1.467, 2.082], [2.567, 3.254, 10.689], [5.59, 9.506, 6.769], [3.13, 9.576, 11.424], [2.918, 4.658, 8.147], [2.147, 7.894, 3.834], [10.116, 8.53, 5.346], [2.362, 0.607, 11.206], [11.198, 6.442, 3.792], [10.133, 0.269, 8.534], [9.406, 11.151, 5.408], [7.923, 4.963, 4.528], [6.43, 2.576, 5.852], [2.905, 10.52, 7.939], [2.161, 7.404, 1.089], [10.341, 4.53, 10.9], [7.725, 9.192, 11.647], [4.088, 9.319, 2.238], [11.074, 1.528, 5.546], [7.151, 2.634, 2.907], [5.953, 5.073, 10.953], [9.787, 2.634, 0.952], [7.611, 11.697, 9.996], [4.948, 7.816, 4.506], [1.78, 4.983, 3.044], [5.21, 4.314, 3.89], [7.164, 5.108, 1.737], [9.77, 5.943, 6.442], [4.783, 1.415, 4.054], [0.789, 10.229, 10.328], [10.911, 3.609, 3.288], [3.556, 10.183, 4.981], [3.262, 7.987, 6.979], [7.791, 1.648, 7.874], [3.704, 4.99, 1.044], [0.96, 0.455, 8.634], [9.05, 2.349, 10.172], [0.663, 5.877, 9.832], [7.932, 4.428, 7.437], [0.052, 10.576, 6.426], [7.357, 9.273, 4.81], [5.293, 1.391, 1.213]], "Ti": [[11.135, 10.846, 9.322], [1.41, 1.828, 9.88]]}}, "structure_relaxed_by_dft": {"cubic_cell_side_angstrom": 11.829, "positions_angstrom": {"Al": [[0.175, 4.789, 3.736], [0.967, 11.732, 2.654], [8.666, 0.932, 9.137], [3.835, 9.57, 6.764], [4.972, 2.951, 4.935], [8.057, 5.592, 6.073]], "Ba": [[1.982, 8.126, 9.085], [2.812, 2.364, 1.308], [10.667, 3.217, 7.221], [11.672, 8.482, 2.267], [2.999, 5.94, 5.552], [6.932, 2.895, 11.801], [7.945, 6.76, 11.783], [6.774, 11.76, 6.098]], "Ge": [[8.305, 10.669, 11.162], [11.181, 9.0, 6.725], [10.617, 2.158, 2.417], [1.846, 10.82, 11.515], [11.191, 11.717, 5.298], [6.184, 8.231, 5.695], [3.792, 3.179, 7.757], [8.534, 11.567, 2.394], [4.507, 5.746, 11.415], [11.517, 5.752, 11.291], [1.995, 4.621, 9.687], [5.947, 1.267, 2.719], [3.63, 8.447, 0.798], [9.018, 9.644, 4.579], [11.174, 6.365, 5.557], [2.436, 0.279, 7.491], [3.588, 8.769, 3.838], [6.883, 3.061, 7.408], [10.346, 2.777, 11.162], [6.823, 4.403, 3.217], [2.166, 5.664, 1.486], [3.252, 0.207, 4.848]], "O": [[4.89, 7.409, 0.178], [11.757, 10.937, 3.799], [6.953, 11.707, 3.222], [3.672, 3.285, 6.019], [8.286, 0.025, 0.714], [6.908, 6.864, 6.403], [4.16, 0.366, 6.407], [2.574, 0.284, 3.233], [9.583, 0.92, 3.127], [0.391, 4.889, 5.529], [0.298, 7.512, 6.562], [10.766, 9.179, 8.405], [9.162, 9.933, 2.83], [1.168, 10.617, 1.299], [10.042, 10.675, 10.714], [3.091, 5.982, 10.407], [0.769, 3.359, 8.998], [0.834, 4.933, 0.578], [3.029, 1.739, 8.428], [1.772, 0.556, 5.833], [11.729, 1.759, 10.968], [5.432, 3.204, 8.405], [10.75, 7.102, 0.157], [0.347, 1.439, 2.086], [2.604, 3.246, 10.66], [5.605, 9.485, 6.773], [3.143, 9.572, 11.383], [2.939, 4.669, 8.145], [2.136, 7.891, 3.836], [10.137, 8.498, 5.316], [2.352, 0.619, 11.196], [11.204, 6.409, 3.781], [10.131, 0.299, 8.451], [9.407, 11.105, 5.446], [7.87, 4.978, 4.468], [6.407, 2.58, 5.808], [2.899, 10.475, 7.939], [2.173, 7.4, 1.097], [10.302, 4.525, 10.895], [7.711, 9.168, 11.625], [4.107, 9.317, 2.236], [11.046, 1.546, 5.498], [7.084, 2.61, 2.877], [5.947, 5.066, 10.852], [9.71, 2.611, 0.961], [7.578, 11.654, 9.913], [4.955, 7.791, 4.484], [1.8, 4.946, 3.041], [5.153, 4.301, 3.863], [7.071, 5.069, 1.662], [9.751, 5.919, 6.406], [4.736, 1.39, 4.068], [0.785, 10.194, 10.291], [10.87, 3.611, 3.274], [3.59, 10.174, 4.975], [3.292, 7.963, 6.955], [7.799, 1.639, 7.812], [3.734, 4.981, 1.052], [0.964, 0.463, 8.625], [9.016, 2.332, 10.132], [0.652, 5.881, 9.801], [7.93, 4.414, 7.389], [0.088, 10.546, 6.464], [7.36, 9.232, 4.797], [5.192, 1.37, 1.201]], "Ti": [[11.115, 10.845, 9.276], [1.42, 1.83, 9.868]]}}, "run_times": ["melt and quench on the learned potential PET-MAD-S 1.6 (with VASP's single points, to correct its pressure), 6 runs (98 to 103 atoms): 8,155 to 11,718 s each on 4 vCPUs (AMD EPYC).", "r²SCAN+rVV10 relaxation in VASP, 6 runs (98 to 103 atoms): 1,591 to 5,415 s each on 16 vCPUs (AMD EPYC).", "r²SCAN response to a field in VASP, 4 runs (98 to 103 atoms): 2,145 to 3,955 s each on 16 vCPUs (AMD EPYC, Intel Xeon).", "r²SCAN+rVV10 force constants in VASP, 4 runs (98 to 103 atoms): 1,260 to 2,560 s each on 16 vCPUs (AMD EPYC, Intel Xeon).", "r²SCAN+rVV10 elastic constants in VASP, 6 runs (98 to 103 atoms): 1,905 to 5,343 s each on 16 vCPUs (AMD EPYC, Intel Xeon).", "HSE06 levels in VASP, 4 runs (98 to 103 atoms): 334 to 547 s each on 16 vCPUs (AMD EPYC, Intel Xeon).", "r²SCAN optical spectrum in VASP, 4 runs (98 to 103 atoms): 1,056 to 2,341 s each on 16 vCPUs (AMD EPYC, Intel Xeon)."]}